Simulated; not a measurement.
{"formula": "Tl3Ge2Br2Cl5", "space_group": "I4/mmm", "property": "spin–orbit splittings at the band edges", "method": {"name": "r²SCAN with spin–orbit coupling", "program": "dft", "known_error": "In our tests on 11 semiconductors with no atom heavier than tellurium, r²SCAN's split-off energies were typically 5% under the measured ones (in Carrier and Wei, arXiv:cond-mat/0403409), while its gaps are usually too narrow, and its spin splittings have had only one test against measurement (Sakano et al., arXiv:1205.3005)."}, "notes": ["The bands, and so the gap, were made self-consistent with spin–orbit coupling, with no atom moved.", "The crystal has an inversion, which with time reversal keeps every level twofold, so no band's spins are split.", "Coordinates of k are in the reciprocal axes of the conventional cell.", "The remaining notes are on the crystal's structure and ground state.", "Without spin–orbit coupling, the gap in r²SCAN+rVV10 of a halide of Tl or Pb is typically about 10% too narrow."], "structure": {"cell": {"a": 5.135, "c": 26.6}, "sites": [["Tl", "2a", 0, 0, 0], ["Tl", "4e", 0, 0, 0.1788], ["Ge", "4e", 0, 0, 0.4022], ["Br", "4e", 0, 0, 0.2984], ["Cl", "2b", 0, 0, 0.5], ["Cl", "8g", 0, 0.5, 0.0934]], "relaxed_in": "r²SCAN+rVV10", "starting_structure": "a calculated one from the Alexandria database"}, "values": {"r²SCAN_gap_without_the_coupling_eV": 1.32, "r²SCAN_gap_with_the_coupling_eV": 1.25, "valence_top_at": "near k = (0.5, 0.5, 0.33)", "conduction_bottom_at": "near k = (0.5, 0.5, 0.33)", "valence_spin_splitting_meV": 0, "valence_spin_splitting_coefficient_α_eV_Å": 0, "conduction_spin_splitting_meV": 0, "conduction_spin_splitting_coefficient_α_eV_Å": 0}, "ground_state": {"method": "r²SCAN+rVV10", "program": "dft", "energy_above_hull_meV_per_atom": 46, "magnetic_order": "none"}, "notes_on_the_results": {"notes": ["Without the coupling, neither edge is a threefold level that lies clear of the other bands, so no split-off energy is given."]}, "run_times": {"this_property": ["r²SCAN single point, 2 runs (12 atoms): 8 s (25 k-points) and 13 s (100 k-points) on 4 vCPUs (Intel Xeon).", "r²SCAN single point with band energies, 2 runs (12 atoms, 25 k-points): 12 s (bands at 8 k-points) and 17 s (bands at 31 k-points) on 4 vCPUs (Intel Xeon).", "r²SCAN+SOC single point with band energies (12 atoms, 25 k-points, with a search for the band edges over many further k-points): 12 s on 16 vCPUs (Intel Xeon).", "Together these used 6.5 vCPU-minutes."]}}